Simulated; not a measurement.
{"formula": "V2P5O16", "space_group": "P2/c", "property": "surface energy and work function", "of": {"face": "(0 1 0)", "termination": "2 O, with 2 P at 1.55 Å, 4 O at 1.86 Å, 2 O at 2.23 Å and P at 2.87 Å beneath it as cut"}, "method": {"name": "r²SCAN on a slab", "program": "dft"}, "notes": ["The cut isn't flat, but goes round some atoms.", "The cut breaks 4.2 P–O (1.61 Å) bonds per nm², for the two new faces together.", "The slab is bare and stoichiometric. A learned potential (PET-OMat) chose its cut and starting positions, from which r²SCAN relaxed it, with its middle held.", "The remaining notes are on the crystal's structure and ground state.", "Without a U, r²SCAN can turn an insulating oxide or halide with moments into a metal.", "r²SCAN can give a metal moments that are too large, or that the real one lacks, and can choose the wrong order."], "caution": "Some of these results are doubtful; see the notes after them.", "structure": {"cell": {"a": 5.036, "b": 6.719, "c": 18.824, "beta": 90}, "sites": [["V", "4g", 0.2463, 0.1798, 0.4063], ["P", "2e", 0, 0.2661, 0.25], ["P", "4g", 0.2473, 0.1252, 0.5765], ["P", "4g", 0.2604, 0.4617, 0.1304], ["O", "4g", 0.0352, 0.044, 0.9263], ["O", "4g", 0.0638, 0.3615, 0.0831], ["O", "4g", 0.1519, 0.1509, 0.304], ["O", "4g", 0.2007, 0.415, 0.212], ["O", "4g", 0.2234, 0.3069, 0.6319], ["O", "4g", 0.3378, 0.2106, 0.5064], ["O", "4g", 0.4386, 0.0171, 0.1113], ["O", "4g", 0.4517, 0.4168, 0.383]], "relaxed_in": "r²SCAN", "starting_structure": "a calculated one from the Materials Project", "slab": {"atoms": 92, "thickness_A": 13.4, "surface_cell": {"a": 5.04, "b": 18.82, "gamma": 90.0}}}, "values": {"surface_energy_J_per_m2": null, "work_function_eV": null}, "ground_state": {"method": "r²SCAN", "program": "dft", "energy_above_hull_meV_per_atom": 0, "magnetic_order": "ferromagnetic", "kind_of_order_is_decided_in_this_method": false}, "notes_on_the_results": {"notes": ["More than 3.5 Å below the face, neighbouring atoms move 0.5 Å against each other as the slab relaxes, so it may no longer be a piece of this crystal. So its figures are unreliable, and none is given as a value.", "In r²SCAN+U (U = 1 eV on V) the crystal is a metal. Here it's relaxed and cut without the U, which our slabs keep only for closed shells, or for magnets with a clear gap. The slab's d or f electrons may still have settled in other orbitals than the crystal's, which isn't checked directly.", "The remaining notes are on the crystal's structure and ground state.", "The magnetic order is undecided, since the lowest states are too close to rank with confidence.", "The ground state's Fermi level lies about 0.6 eV above a gap of about 1.8 eV, with 6 electrons between them for every 46 atoms, and about 0.2 eV below a gap of about 0.3 eV, with 2 holes between them for every 46 atoms."], "on_the_method": {"known_error": "None applies, since it gives no value."}}, "run_times": {"this_property": ["The learned potential PET-OMat, first guess at the structure, which DFT may not use (46 atoms): 14 s on 4 vCPUs (AMD EPYC).", "The learned potential PET-OMat, screening and relaxations of candidate slabs, 4 runs: from 4.5 min (at most 96 atoms, 1 face) to 21 min (at most 200 atoms, 9 faces) on 16 vCPUs (AMD EPYC), summing to 42 min.", "r²SCAN relaxation in a fixed cell, 4 runs (spin-polarised, cell with vacuum): from 3.9 min (92 atoms, 16 k-points, 9 steps) to 5.3 min (92 atoms, 16 k-points, 8 steps) on 16 vCPUs (AMD EPYC), summing to 19 min.", "r²SCAN single point, 4 runs (spin-polarised, cell with vacuum): from 3.7 min (46 atoms, 99 k-points) to 7.8 min (92 atoms, 33 k-points) on 16 vCPUs (AMD EPYC), summing to 20 min.", "r²SCAN single point (46 atoms, 396 k-points, spin-polarised): 2.5 min on 16 vCPUs (AMD EPYC 9R45).", "r²SCAN single point, 2 runs (46 atoms, spin-polarised): 7 s (330 k-points) and 12 s (363 k-points) on one H100 GPU.", "Together these used 22 vCPU-hours and 20 s of an H100.", "These runs were for 4 cuts of its faces together."]}}